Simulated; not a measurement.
{"formula": "Sr3V2H2O5", "space_group": "Immm", "property": "magnetocrystalline anisotropy and orbital moments", "method": {"name": "r²SCAN with spin–orbit coupling, in the projected form, by second variation", "program": "dft", "known_error": "Our tests hardly cover such a crystal, and so don't give its error. r²SCAN has no unique form for spins that can tilt. On 60 random magnets with small cells, in the DFT code but with older PAW data and coarser k-meshes, the spin–orbit part in its multicollinear form, which we trust less, differed from the projected form's by a median of 21%, and had the other sign for 6. In the projected form, second variation came within 10% of self-consistent runs for 56 of the 58 of those that had both."}, "notes": ["The anisotropy is for 0 K, and includes the dipolar energy. We haven't tested the orbital moments against measurements.", "The remaining notes are on the crystal's structure and ground state.", "r²SCAN can choose the wrong magnetic order, or give one to a crystal that really has none."], "caution": "Some of these results are doubtful; see the notes after them.", "structure": {"cell": {"a": 3.66, "b": 3.908, "c": 20.593}, "sites": [["Sr", "2a", 0, 0, 0], ["Sr", "4i", 0, 0, 0.1861], ["V", "4i", 0, 0, 0.4035], ["O", "2c", 0.5, 0.5, 0], ["O", "4i", 0, 0, 0.3071], ["O", "4j", 0.5, 0, 0.0951], ["H", "4j", 0.5, 0, 0.4037]], "relaxed_in": "r²SCAN", "starting_structure": "a calculated one from the Materials Cloud three-dimensional crystals database, as copied in the data set Massive Atomic Diversity"}, "values": {"anisotropy_constant_MJ_per_m3": 0.017, "anisotropy_energy_meV_per_magnetic_atom": 0.0076, "easy_axis": "c", "hard_axis": "a", "direction_is_clear_of_the_known_error": false, "orbital_moments_μB": {"spins along c": {"V": -0.031}, "spins along b": {"V": -0.031}}}, "ground_state": {"method": "r²SCAN", "program": "dft", "energy_above_hull_meV_per_atom": 0, "magnetic_order": "antiferromagnetic"}, "notes_on_the_results": {"notes": ["In the calculated order, spins are opposed in all of the V–V pairs at 3.66 Å and in all at 3.91 Å. The real crystal's pattern can be another.", "These values may be far off, even in sign, since it is an insulator whose V has 2 of one spin's d orbitals, and none of the other's, over 80% full.", "Spin–orbit coupling is added to the collinear state by second variation. In r²SCAN the spin moments within atomic spheres are V ±1.27 μB. Without spin–orbit coupling, and on a rough k-mesh, the gap is about 0.8 eV.", "The easiest direction comes out as c. Spins along b cost 0.0076 meV per magnetic atom more, and along a, the hardest, 0.1386. The barrier between the first two is K = 0.0166 MJ/m³. K is less than semilocal functionals usually miss by in an insulator, so which direction is easier isn't settled. The order has less symmetry than the crystal, and this is for the domain whose spins are reversed by the shortest step along [1 −1 1] and kept by that along [111].", "In meV per magnetic atom, the energy along b less that along c is made of +0.0043 from spin–orbit coupling in second variation and +0.0033 from the dipolar fields between the atoms (without a sample's shape). Half the change in each element's spin–orbit energy is Sr +0.0001, V +0.0040, O +0.0002, H +0.0000. That splits what two elements cause together equally between them, and would add up to the first part if second order were exact.", "Orbital moments are means over a site's atoms, projected on orthogonalised (Löwdin) atomic orbitals, in second variation, and positive where parallel to the atom's spin.", "The dipolar part is summed over the spin density of the run without spin–orbit coupling. It leaves out each atom's field on itself, taking an atom to be all the points that lie nearest to it. With touching spheres as the atoms, it would be +0.0038 meV per magnetic atom, in place of +0.0033.", "In its projected form, r²SCAN sees the spin density only along the direction that is being tested, so a tilt of the spins away from that direction has no exchange field.", "The finest k-mesh has 480 points, with a smearing of 0.05 eV. The directions are compared by their free energies at that smearing. The PAW data and the cutoff, of 594 eV, are the defaults of the DFT code.", "The remaining notes are on the crystal's structure and ground state.", "Without a U, the gap in r²SCAN of a compound with moments on an open d shell can be several times too narrow."]}, "run_times": {"this_property": ["r²SCAN single point (24 atoms, 60 k-points, spin-polarised): 20 s on 4 vCPUs (Intel Xeon).", "NumPy and SciPy, dipolar sum over the spin density: 12 s on 4 vCPUs (Intel Xeon).", "r²SCAN single point with force-theorem magnetic anisotropy, continued from the converged state, 2 runs (24 atoms, 60 k-points, spin-polarised): 82 s and 4.9 min (480-point k-mesh for the non-self-consistent bands) on 4 vCPUs (Intel Xeon).", "Together these used 27 vCPU-minutes."]}}